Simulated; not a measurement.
{"formula": "NaB3O5", "space_group": "P2_1/c", "property": "relaxed structure and ground state", "method": {"name": "r²SCAN0", "program": "dft", "in_general": "The crystal is relaxed with density functional theory in a plane-wave PAW code, using r²SCAN0, a hybrid of r²SCAN with a quarter of exact exchange, with spin. DFT starts from a learned potential's guess (PET-MAD or PET-OMat) where that lies near the starting structure, and from the starting structure too where the guess goes far. A few collinear magnetic orders are tried wherever a moment survives, and the relaxation keeps the starting symmetry unless such an order lowers it. All this is at 0 K, for perfectly ordered crystals, without zero-point energy, spin–orbit coupling, a Hubbard U or long-range dispersion forces. Here r²SCAN relaxes each crystal first and searches its magnetic orders. r²SCAN0 then relaxes it again on a coarser k-mesh, and its energy is corrected to the usual mesh by the change that r²SCAN shows between the two. In HSE06, where we tested it, that leaves an error of about 2 meV per atom in an insulator, and up to 20 in a metal. Where both functionals give a crystal no moments and a gap of over 0.15 eV, and r²SCAN shows that the coarser mesh displaces its structure, that is corrected in the same way."}, "values": {"volume_Å3_per_atom": 10.9, "density_g_per_cm3": 2.29, "formation_energy_eV_per_atom": -2.605, "band_gap_eV": 8.23, "least_direct_gap_eV": 8.23, "magnetic_order": "none"}, "structure": {"cell": {"a": 8.895, "b": 11.028, "c": 11.998, "beta": 90.43}, "sites": [["Na", "4e", 0.0653, 0.1681, 0.212], ["Na", "4e", 0.3894, 0.088, 0.0783], ["Na", "4e", 0.4091, 0.6309, 0.0627], ["B", "4e", 0.0131, 0.222, 0.9171], ["B", "4e", 0.1447, 0.6041, 0.4629], ["B", "4e", 0.2065, 0.6192, 0.6633], ["B", "4e", 0.2492, 0.1586, 0.4627], ["B", "4e", 0.2763, 0.1145, 0.6741], ["B", "4e", 0.2919, 0.5379, 0.8448], ["B", "4e", 0.3238, 0.5448, 0.3105], ["B", "4e", 0.3579, 0.1659, 0.8594], ["B", "4e", 0.3645, 0.739, 0.7873], ["O", "4e", 0.0182, 0.6757, 0.4784], ["O", "4e", 0.0611, 0.6785, 0.6736], ["O", "4e", 0.114, 0.1888, 0.4014], ["O", "4e", 0.1752, 0.576, 0.3561], ["O", "4e", 0.2242, 0.5191, 0.7445], ["O", "4e", 0.2211, 0.1608, 0.5799], ["O", "4e", 0.2269, 0.5686, 0.5523], ["O", "4e", 0.3033, 0.504, 0.1953], ["O", "4e", 0.3118, 0.0422, 0.4282], ["O", "4e", 0.3023, 0.1997, 0.7572], ["O", "4e", 0.3216, 0.7126, 0.6821], ["O", "4e", 0.3535, 0.6515, 0.8689], ["O", "4e", 0.3674, 0.2531, 0.4435], ["O", "4e", 0.3972, 0.0487, 0.8782], ["O", "4e", 0.4202, 0.6509, 0.3151]], "relaxed_in": "r²SCAN0", "starting_structure": "a measured one from the Crystallography Open Database", "before_relaxation": {"space_group": "P2_1/c", "cell": {"a": 8.99, "b": 11.033, "c": 12.107, "beta": 90.5}, "sites": [["Na", "4e", 0.0594, 0.161, 0.2141], ["Na", "4e", 0.3858, 0.0949, 0.0805], ["Na", "4e", 0.3992, 0.63, 0.0638], ["B", "4e", 0.0154, 0.2197, 0.9165], ["B", "4e", 0.1452, 0.6018, 0.4649], ["B", "4e", 0.2049, 0.6195, 0.6643], ["B", "4e", 0.2488, 0.1577, 0.4641], ["B", "4e", 0.2773, 0.1189, 0.6741], ["B", "4e", 0.286, 0.5403, 0.8471], ["B", "4e", 0.3214, 0.5399, 0.3115], ["B", "4e", 0.3603, 0.1726, 0.8572], ["B", "4e", 0.3601, 0.7412, 0.7882], ["O", "4e", 0.0177, 0.6729, 0.4795], ["O", "4e", 0.0598, 0.6797, 0.6742], ["O", "4e", 0.1157, 0.1913, 0.4008], ["O", "4e", 0.1735, 0.5718, 0.3593], ["O", "4e", 0.221, 0.5198, 0.7472], ["O", "4e", 0.2231, 0.1664, 0.5803], ["O", "4e", 0.2273, 0.5677, 0.5546], ["O", "4e", 0.2973, 0.5009, 0.1969], ["O", "4e", 0.3031, 0.0365, 0.4326], ["O", "4e", 0.3084, 0.2056, 0.7545], ["O", "4e", 0.3193, 0.7147, 0.6837], ["O", "4e", 0.3477, 0.6555, 0.8709], ["O", "4e", 0.3723, 0.2457, 0.4408], ["O", "4e", 0.3953, 0.0541, 0.8796], ["O", "4e", 0.4169, 0.6472, 0.3163]]}}, "measured": ["The calculation began from the structure of COD 2107353 (Krogh-Moe, Acta Crystallographica Section B, 1972)."], "notes_on_the_results": {"notes": ["Relaxed NaB₃O₅: space group P2_1/c, 108 atoms in the primitive cell, 10.90 Å³ per atom, 2.29 g/cm³", "Neighbours: Na1 has 7 O at 2.32 to 2.83 Å. Na2 has 6 O at 2.23 to 2.75 Å [1 more O at 3.15 Å]. Na3 has 6 O at 2.32 to 2.67 Å [1 more O at 3.04 Å]. B1, B2, B5, B6, B8 and B9 have 3 O at 1.33 to 1.40 Å. B3, B4 and B7 have 4 O at 1.43 to 1.50 Å. O1, O2, O3, O4, O7, O8, O11 and O12 have 2 B at 1.35 to 1.47 Å (119 to 131° apart) and 1 Na at 2.27 to 2.50 Å. O5, O9 and O14 have 2 B at 1.34 to 1.48 Å (118 to 138° apart) and 2 Na at 2.44 to 2.75 Å. O6 and O10 have 2 B at 1.33 to 1.43 Å (121 to 140° apart) and 1 Na at 2.62 to 2.83 Å. O13 has 2 B at 1.35 and 1.50 Å (122° apart) and 2 Na at 2.39 and 2.40 Å. O15 has 2 B at 1.35 and 1.45 Å (120° apart) and 1 Na at 2.23 Å. The shortest Na–B distance is 2.78 Å and Na–Na 3.35 Å.", "Formation energy: −2.605 eV per atom, from bcc Na (space group Im-3m), α-rhombohedral B (space group R-3m) and O₂ molecules.", "Magnetism: no moments.", "r²SCAN had relaxed the crystal to 11.05 Å³ per atom.", "Band gap (r²SCAN0): 8.23 eV, direct, at Γ. On this structure r²SCAN's gap is 6.00 eV, and direct."]}, "run_times": {"this_calculation": ["The learned potential PET-MAD, first guess at the structure, which DFT may not use (108 atoms): 37 s on 4 vCPUs (Intel Xeon).", "r²SCAN single point, 4 runs (108 atoms): from 7 s (4 k-points) to 2.5 min (12 k-points, spin-polarised) on 16 vCPUs, summing to 5.3 min.", "r²SCAN relaxation (108 atoms, 12 k-points, 8 steps): 85 s on 16 vCPUs (AMD EPYC).", "r²SCAN0 relaxation (108 atoms, 4 k-points, 7 steps): 4.5 min on 32 vCPUs (AMD EPYC).", "r²SCAN single point with band energies, 2 runs (108 atoms, 12 k-points): 14 s (bands at 5 k-points) and 3.4 min (bands at 56 k-points) on 16 vCPUs.", "r²SCAN0 single point (108 atoms, 4 k-points): 29 s on 32 vCPUs (AMD EPYC).", "Together these used 5.5 vCPU-hours."]}}